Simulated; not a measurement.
{"formula": "Ti2Co5AlB2", "space_group": "P4/mbm", "property": "magnetic ground state among collinear orders", "method": {"name": "r²SCAN", "program": "dft", "known_error": "On metals of V to Ni other than oxides and halides in our tests, it told rightly whether a magnet has a net moment or is an antiferromagnet in 82 of 96, made strong magnets' net moments 14% too large on average, and gave moments to 13 of 22 that have no magnetic order. Its competing phases and elements may have used any of our builds. Put on one zero, their energies agreed within 0.13 meV per atom in nine of ten, but about one magnetic run in fifty ended in another state."}, "notes": ["The moments are spins alone, and a site's is that within a sphere whose radius is about 0.4 of its atom's shortest bond.", "A label such as Co1 counts that element's sites, in the structure's order.", "The polarisation is averaged over about 0.1 eV.", "Moments that are too large can reverse the polarisation's sign, as they do in iron.", "r²SCAN puts the magnetic metals Cr, Fe and Co too low in energy beside many of their compounds, so one that has been made can seem unstable, most of all where that element is among its competing phases.", "In our tests r²SCAN made most magnetic metals' net moments too large, a few by over half. A weak moment can be several times too large, and even a large one may not be real."], "caution": "Some of these results are doubtful; see the notes after them.", "structure": {"cell": {"a": 8.481, "c": 2.898}, "sites": [["Ti", "4g", 0.1758, 0.6758, 0], ["Co", "2c", 0, 0.5, 0.5], ["Co", "8j", 0.0699, 0.2203, 0.5], ["Al", "2a", 0, 0, 0], ["B", "4g", 0.3792, 0.8792, 0]], "relaxed_in": "r²SCAN", "starting_structure": "a calculated one from the Alexandria database"}, "values": {"magnetic_order": "ferromagnetic", "kind_of_order_is_decided_in_this_method": true, "net_moment_μB_per_formula_unit": 1.47, "magnetisation_T": 0.16, "site_moments_μB": {"Ti": -0.08, "Co1": -0.15, "Co2": 0.56, "B": -0.03}, "spin_polarisation_at_fermi_level_percent": 72, "list_of_orders": [{"order": "parallel spins", "energy_meV_per_magnetic_atom": 0}, {"order": "spins opposed in half of the Co1–Co2 pairs at 2.44 Å, all of the Co2–Co2 pairs at 2.52 Å, none at 2.77 Å and none of the Co1–Co1 pairs at 2.90 Å", "energy_meV_per_magnetic_atom": 10.0}, {"order": "spins opposed in all of the Co2–Co2 pairs at 2.52 Å and all at 2.77 Å (0.6 μB on only 4/5 of the Co)", "energy_meV_per_magnetic_atom": 11.5}]}, "ground_state": {"method": "r²SCAN", "program": "dft", "energy_above_hull_meV_per_atom": 41}, "notes_on_the_results": {"notes": ["By their coarse meshes of k-points, the list's energies can be several meV off.", "This is the lowest state found from 15 collinear starts. The list's distances and energies, per magnetic atom, are from rougher runs with fewer k-points, on the structure relaxed from parallel spins. With the two compared states relaxed and with the full k-points, the best other state (spins opposed in all of the Co2–Co2 pairs at 2.52 Å and none at 2.77 Å) lies 9.0 meV per magnetic atom higher. The list leaves out further states, from +12.1 up. The atoms that count as magnetic here are 4/5 of the Co."]}}